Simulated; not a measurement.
{"formula": "C8H20N2O2Sn", "space_group": "Aea2", "property": "Bader charges", "method": {"name": "r²SCAN+rVV10, with Bader's analysis of the density", "program": "our DFT code", "known_error": "In our tests on over 100 crystals, our DFT code's and VASP's mean charges of an element differed by 0.01 e in the median, and by about 0.3 e at most, in perchlorates, where our DFT code's match a calculation with all the electrons."}, "notes": ["Sites are numbered by element in the order of the structure's list, and are given only where an element's atoms differ by 0.05 e or more.", "A Bader charge is not an oxidation state: in a salt it's usually smaller, and in an alloy it also counts how the atoms share the space.", "Our own script averages the atoms' charges, and gives any maximum of the density on a bond between two like atoms of a non-metal or metalloid to those atoms.", "The values leave out spin–orbit coupling.", "The remaining notes are on the crystal's structure and ground state.", "In a crystal of molecules, the gap in r²SCAN+rVV10 was typically 35 to 45% narrower than by G₀W₀ in our tests."], "structure": {"cell": {"a": 11.47, "b": 10.006, "c": 9.951}, "sites": [["N", "8b", 0.0893, 0.2112, 0], ["H", "8b", 0.0298, 0.1476, 0.4261], ["H", "8b", 0.0619, 0.212, 0.5881], ["H", "8b", 0.0527, 0.4073, 0.0672], ["H", "8b", 0.0751, 0.1665, 0.2025], ["H", "8b", 0.1327, 0.2807, 0.8073], ["H", "8b", 0.208, 0.2488, 0.1581], ["H", "8b", 0.2345, 0.0057, 0.2142], ["H", "8b", 0.2341, 0.3281, 0.936], ["H", "8b", 0.2305, 0.1618, 0.8749], ["H", "8b", 0.2209, 0.0429, 0.5494], ["Sn", "4a", 0, 0, 0.9262], ["C", "8b", 0.0079, 0.3216, 0.022], ["C", "8b", 0.1446, 0.1722, 0.1276], ["C", "8b", 0.1768, 0.2484, 0.899], ["C", "8b", 0.2013, 0.0352, 0.1145], ["O", "8b", 0.123, 0.4396, 0.5672]], "relaxed_in": "r²SCAN+rVV10", "starting_structure": "a measured one from the Crystallography Open Database"}, "values": {"mean_charges_e": {"N": -1.13, "H": 0.02, "Sn": 1.29, "C": 0.37, "O": -1.23}, "charges_of_unlike_sites_e": {"H1": 0.01, "H2": 0.06, "H3": 0.02, "H4": 0.02, "H5": 0.04, "H6": 0.03, "H7": -0.01, "H8": 0.06, "H9": 0.01, "H10": -0.03, "C1": 0.31, "C2": 0.31, "C3": 0.28, "C4": 0.6}, "mean_basin_volumes_Å3": {"N": 9.1, "H": 6.8, "Sn": 31.1, "C": 8.2, "O": 15.4}}, "ground_state": {"method": "r²SCAN+rVV10", "program": "our DFT code", "energy_above_hull_meV_per_atom": 153, "magnetic_order": "none"}, "run_times": {"this_property": ["Our DFT code, r²SCAN+rVV10 single point with Bader charges (66 atoms, 72 k-points): 29 s on 16 vCPUs (AMD EPYC)."]}}